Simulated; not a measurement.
{"formula": "Mn6Ga5", "space_group": "P6_3/mmc", "property": "magnetic moments under pressure", "method": {"name": "r²SCAN, from cells of slightly less and more volume with the shape and atoms relaxed, at 0 K", "program": "dft", "known_error": "In our tests of r²SCAN on three strongly magnetic metals, the net moment's fall with pressure was within 12% of the measured one in two of them, but three times too small in YFe₂, and in 29 crystals whose d ln m/d ln V was 1 or more, another meta-GGA found no magnetic order in half, and typically differed by a factor of two in the rest."}, "notes": ["r²SCAN can give V, Cr or Mn moments that are too large, or that the real metal lacks, and may then make it far too soft. In one test, on ten metals in which a third or more of the atoms were of those elements and had at least 1 μB, three bulk moduli were 24 to 43% below the measured ones, and the rest within 18%.", "The remaining notes are on the crystal's structure and ground state.", "r²SCAN can give a metal moments that are too large, or that the real one lacks, and can choose the wrong order.", "r²SCAN's large moments on Mn made several metals' volumes over 5% too large in our tests."], "caution": "The crystal's structure or ground state is in some doubt; see the notes after the results.", "values": {"log_moment_slope_with_log_volume": 0.78, "hydrostatic_bulk_modulus_GPa": 83.0}, "structure": {"cell": {"a": 8.381, "c": 5.334}, "sites": [["Mn", "6g", 0.5, 0, 0], ["Mn", "6h", 0.1552, 0.3104, 0.25], ["Ga", "2a", 0, 0, 0], ["Ga", "2c", "1/3", "2/3", 0.25], ["Ga", "6h", 0.7988, 0.5976, 0.25]], "relaxed_in": "r²SCAN", "starting_structure": "a guess, made by putting other elements into another crystal's structure, and relaxing or resizing it with learned potentials"}, "ground_state": {"method": "r²SCAN", "program": "dft", "energy_above_hull_meV_per_atom": 32, "magnetic_order": "antiferromagnetic"}, "notes_on_the_results": {"notes": ["With 2% less and more volume (steps of 0.02 in ln V), and the shape and atoms relaxed, in the same magnetic order, the pressure changes by +1.73 and −1.60 GPa, which is a bulk modulus of 83.0 GPa. Each 1% of volume changes a by 0.33% and c by 0.35%.", "The integral of the spin density's size, which is 2.10 μB per atom, changes by −1.61% when squeezed and by +1.52% when stretched, so d ln m/d ln V is 0.78.", "The remaining notes are on the crystal's structure and ground state.", "Learned potentials relaxed some other structures of this formula and put them higher, and DFT didn't calculate them, so one may still be lower.", "In its magnetic order, a distortion strains the crystal by up to 0.5% and shifts atoms by up to 0.06 Å, which is averaged out in the structure that is given."]}, "run_times": {"this_property": ["r²SCAN relaxation in a fixed cell, 6 runs (44 atoms, 144 k-points, spin-polarised): from 2.9 min (2 steps) to 12 min (5 steps) on 16 vCPUs (Intel Xeon), summing to 39 min."]}}